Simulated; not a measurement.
{"formula": "Sr8RhZn2", "space_group": "C2/m", "property": "electric field gradients and quadrupole couplings", "method": {"name": "r²SCAN+rVV10", "program": "dft", "known_error": "In our tests on 74 crystals, 83 quadrupole couplings of various elements lay typically 10% from the measured ones, and within 25% four times in five, though small ones can be far off."}, "notes": ["The gradients are for atoms at rest. Vzz is the tensor's principal value of largest size. A coupling is the size of eQVzz/h, for the isotope's tabulated quadrupole moment Q (Stone, IAEA, INDC(NDS)-0833, 2021). A site's number counts its element's sites in the structure's order."], "caution": "Some of these results are doubtful; see the notes after them.", "values": {"sites": {"Sr1": {"Vzz_1e21_V_per_m2": -3.29, "asymmetry": 0.35, "isotope": "87Sr", "quadrupole_coupling_size_MHz": 24.2, "highest_NQR_line_MHz": 4.0}, "Sr2": {"Vzz_1e21_V_per_m2": 2.89, "asymmetry": 0.52, "isotope": "87Sr", "quadrupole_coupling_size_MHz": 21.3, "highest_NQR_line_MHz": 3.48}, "Sr3": {"Vzz_1e21_V_per_m2": 3.09, "asymmetry": 0.84, "isotope": "87Sr", "quadrupole_coupling_size_MHz": 22.8, "highest_NQR_line_MHz": 3.57}, "Rh": {"Vzz_1e21_V_per_m2": -2.19, "asymmetry": 0.03}, "Zn": {"Vzz_1e21_V_per_m2": -4.08, "asymmetry": 0.64, "Vzz_axis": "towards a neighbouring Zn", "isotope": "67Zn", "quadrupole_coupling_size_MHz": 12.0, "highest_NQR_line_MHz": 3.38}}}, "structure": {"cell": {"a": 14.791, "b": 8.101, "c": 7.944, "beta": 94.07}, "sites": [["Sr", "4i", 0.1935, 0, 0.1212], ["Sr", "4i", 0.2946, 0, 0.6192], ["Sr", "8j", 0.0446, 0.25, 0.7602], ["Rh", "2a", 0, 0, 0], ["Zn", "4i", 0.0852, 0, 0.4553]], "relaxed_in": "r²SCAN+rVV10", "starting_structure": "a calculated one from the Alexandria database"}, "ground_state": {"method": "r²SCAN+rVV10", "program": "dft", "energy_above_hull_meV_per_atom": 90, "magnetic_order": "none"}, "notes_on_the_results": {"notes": ["At Sr1, Sr2, Sr3 and Rh, a coarser mesh of k-points may change the gradient by up to a quarter, or by 0.04 × 10²¹ V/m² where it is small.", "Where the asymmetry is near 1, Vzz's sign and axis say little."]}, "run_times": {"this_property": ["r²SCAN+rVV10 single point with electric field gradients, 2 runs (11 atoms): 25 s (192 k-points) and 40 s (432 k-points) on 16 vCPUs (Intel Xeon)."]}}